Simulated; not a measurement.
{"formula": "CaBiSc2O6", "space_group": "R3", "property": "Bader charges", "method": {"name": "r²SCAN, with Bader's analysis of the density", "program": "our DFT code", "known_error": "In our tests on over 100 crystals, our DFT code's and VASP's mean charges of an element differed by 0.01 e in the median, and by about 0.3 e at most, in perchlorates, where our DFT code's match a calculation with all the electrons."}, "notes": ["Sites are numbered by element in the order of the structure's list, and are given only where an element's atoms differ by 0.05 e or more.", "A Bader charge is not an oxidation state: in a salt it's usually smaller, and in an alloy it also counts how the atoms share the space.", "Our own script averages the atoms' charges, and gives any maximum of the density on a bond between two like atoms of a non-metal or metalloid to those atoms.", "The values leave out spin–orbit coupling.", "The remaining notes are on the crystal's structure and ground state.", "r²SCAN can choose the wrong magnetic order, or give one to a crystal that really has none."], "caution": "The crystal's structure or ground state is in some doubt; see the notes after the results.", "values": {"mean_charges_e": {"Ca": 1.6, "Bi": 2.12, "Sc": 2.1, "O": -1.32}, "charges_of_unlike_sites_e": {"O1": -1.29, "O2": -1.35}, "mean_basin_volumes_Å3": {"Ca": 12.1, "Bi": 16.4, "Sc": 8.5, "O": 14.3}}, "structure": {"cell": {"a": 5.605, "c": 14.448}, "sites": [["Ca", "3a", 0, 0, 0], ["Bi", "3a", 0, 0, 0.4902], ["Sc", "3a", 0, 0, 0.2765], ["Sc", "3a", 0, 0, 0.7768], ["O", "9b", 0.017, 0.3915, 0.5414], ["O", "9b", 0.0265, 0.6162, 0.0457]], "relaxed_in": "r²SCAN", "starting_structure": "a calculated one from the Alexandria database"}, "ground_state": {"method": "r²SCAN", "program": "our DFT code", "energy_above_hull_meV_per_atom": 76, "magnetic_order": "antiferromagnetic", "kind_of_order_is_decided_in_this_method": false}, "notes_on_the_results": {"notes": ["The remaining notes are on the crystal's structure and ground state.", "The magnetic order is undecided, since the lowest states are too close to rank with confidence.", "The gap depends on the order: in r²SCAN and on the same k-points, another state, with a net moment of 1.0 μB per formula unit, has a gap that is 0.30 eV narrower.", "Where a spin is spread over several atoms, as here, the gap in r²SCAN was typically about half of HSE06's in our tests.", "By the formula's charges, its Bi has a partly filled s shell, so in the real crystal those ions may split into two valences, and have no moments. In our tests the lowest forms of BaBiO₃, SrBiO₃ and BiO₂ had two Bi sites and no moments."]}, "run_times": {"this_property": ["Our DFT code, r²SCAN single point with Bader charges (20 atoms, 196 k-points, spin-polarised): 41 s on 16 vCPUs (AMD EPYC)."]}}